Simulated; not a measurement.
{"formula": "LiCl", "space_group": "Fm-3m", "property": "the electronic and static permittivities, Born charges and optical vibrations at Γ", "method": {"name": "the dielectric response, starting from the crystal as relaxed in revPBE+D3", "program": "our DFT code", "run_in": "revPBE+D3", "as_run": ["Our DFT code calculated the response to a field and the vibrations at Γ by perturbation theory in revPBE+D3, for the relaxed crystal."], "by_quantity": ["birefringence: revPBE+D3, of the electrons alone, at long wavelengths; in size", "refractive index: revPBE+D3, of the electrons alone, at long wavelengths"], "in_general": "Perturbation theory gives the electronic permittivity and, except in most magnets, the Born charges. Where it can't take the ground state's functional, another stands in. Harmonic vibrations give the ions' part. Against measurements, r²SCAN's electronic permittivity was typically 5% off (HSE06's 2%), at worst 31% high or 66% low, and the top frequency 3%. Across 120 crystals, r²SCAN's static permittivity was typically 4% off below 20, and 21% above. Our DFT code gives the electrons' response and force constants. A repeat uses VASP. Our own scripts take slopes where runs give only forces or Berry phases, impose symmetry and sum rules, find the modes, and apply Gonze and Lee's formulas."}, "notes": ["Our DFT code calculated the response to a field and the vibrations at Γ by perturbation theory in revPBE+D3, for the relaxed crystal."], "values": {"electronic_permittivity": 3.02, "static_permittivity": 9.9, "refractive_index": 1.738, "birefringence": 0, "lowest_optical_vibration_at_Γ_in_cm⁻¹": 232, "highest_vibration_at_Γ_without_the_longitudinal_shift_in_cm⁻¹": 232, "highest_vibration_at_Γ_with_the_longitudinal_shift_in_cm⁻¹": 421}, "structure": {"cell": {"a": 5.007}, "sites": [["Li", "4a", 0, 0, 0], ["Cl", "4b", 0.5, 0.5, 0.5]], "relaxed_in": "revPBE+D3", "starting_structure": "a measured one from the Crystallography Open Database"}, "notes_on_the_results": {"notes": ["Electronic permittivity ε∞, with the ions held: 3.02. Well below the gap and above the vibrations, the mean gives a refractive index of 1.738.", "Born charges in e, as means over directions: Li +1.17, Cl −1.17.", "Static permittivity, with the ions free and the cell held: 9.90. The ions' part comes from the vibration at 232 cm⁻¹, whose kinetic energy is 84% Li and 16% Cl.", "Optical vibrations at Γ, without the longitudinal shift, in cm⁻¹: 232* (×3). Those marked * are infrared-active. With the field that a long polar wave brings, the highest frequency in any direction is 421 cm⁻¹."]}, "run_times": {"this_calculation": ["Our DFT code, revPBE+D3 DFPT Γ-point phonons, permittivity and Born charges with their ground state (2 atoms, 7×7×7 k-mesh, 8×8×8 k-mesh for the field's response in a reduced basis): 12 s on 4 vCPUs (Intel Xeon)."]}}